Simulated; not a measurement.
{"formula": "AuS2Br2", "space_group": "P-1", "property": "spin–orbit splittings at the band edges", "method": {"name": "r²SCAN with spin–orbit coupling", "program": "dft", "known_error": "In our tests on 11 semiconductors with no atom heavier than tellurium, r²SCAN's split-off energies were typically 5% under the measured ones (in Carrier and Wei, arXiv:cond-mat/0403409), while its gaps are usually too narrow, and its spin splittings have had only one test against measurement (Sakano et al., arXiv:1205.3005)."}, "notes": ["The bands, and so the gap, were made self-consistent with spin–orbit coupling, with no atom moved.", "The crystal has an inversion, which with time reversal keeps every level twofold, so no band's spins are split.", "Coordinates of k are in the reciprocal axes of the conventional cell."], "caution": "The crystal's structure or ground state is in some doubt; see the notes after the results.", "structure": {"cell": {"a": 6.368, "b": 6.536, "c": 7.867, "alpha": 95.36, "beta": 112.49, "gamma": 109.98}, "sites": [["Au", "2i", 0.1929, 0.3354, 0.0155], ["S", "2i", 0.0717, 0.094, 0.4145], ["S", "2i", 0.2076, 0.0304, 0.8425], ["Br", "2i", 0.1975, 0.6704, 0.2279], ["Br", "2i", 0.4272, 0.6471, 0.7294]], "relaxed_in": "r²SCAN+rVV10", "starting_structure": "a calculated one from the Alexandria database"}, "values": {"r²SCAN_gap_without_the_coupling_eV": 0.76, "r²SCAN_gap_with_the_coupling_eV": 0.77, "valence_top_at": "Γ", "conduction_bottom_at": "near k = (−0.41, 0.01, 0.28)", "valence_spin_splitting_meV": 0, "valence_spin_splitting_coefficient_α_eV_Å": 0, "conduction_spin_splitting_meV": 0, "conduction_spin_splitting_coefficient_α_eV_Å": 0}, "ground_state": {"method": "r²SCAN+rVV10", "program": "dft", "energy_above_hull_meV_per_atom": 1, "magnetic_order": "none"}, "notes_on_the_results": {"notes": ["Without the coupling, neither edge is a threefold level that lies clear of the other bands, so no split-off energy is given.", "The remaining notes are on the crystal's structure and ground state.", "In our tests on compounds of Rh, Ir, Pd, Pt or Au with oxygen or a halogen, so narrow a gap in r²SCAN+rVV10 was typically 45 to 65% narrower than HSE06's, which may itself be too wide."]}, "run_times": {"this_property": ["r²SCAN single point (10 atoms, 36 k-points): 17 s on 4 vCPUs (Intel Xeon).", "r²SCAN single point (10 atoms, 175 k-points): 9 s on 16 vCPUs (Intel Xeon).", "r²SCAN single point with band energies, 4 runs (10 atoms, 100 k-points): from 8 s (bands at 15 k-points) to 24 s (bands at 275 k-points) on 16 vCPUs (Intel Xeon), summing to 55 s.", "r²SCAN+SOC single point with band energies (10 atoms, 60 k-points, with a search for the band edges over many further k-points): 13 s on 16 vCPUs (AMD EPYC).", "Together these used 22 vCPU-minutes."]}}